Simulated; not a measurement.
{"formula": "LiCrAs2O7", "space_group": "C2", "property": "refractive index and optical absorption", "method": {"name": "r²SCAN+U by independent particles, moved to HSE06's gap, without excitons, local fields, phonons or spin–orbit coupling", "program": "dft", "known_error": "We have no test on magnets, and in our tests on 54 other crystals with direct gaps over 1.2 eV, it missed the refractive index measured below the gap by 3% on average."}, "notes": ["In a magnet one shift for all transitions is crude, and those within an ion's own shell, which colour many such crystals, are missing.", "The onsets share the error of HSE06's gap. In our tests on 44 magnetic insulators of 3d metals, HSE06 missed the measured gap, mostly an edge of absorption, by 0.7 eV on average, and was usually too wide.", "The remaining notes are on the crystal's structure and ground state.", "In our tests on oxides, the gap in r²SCAN with a U missed measured ones by 0.5 eV on average, and was about as often too wide as too narrow.", "r²SCAN+U can choose the wrong magnetic order, or give one to a crystal that really has none."], "values": {"refractive_index_at_long_wavelengths": 1.82, "electronic_permittivity": 3.31, "refractive_index_at_589_nm": 1.85, "refractive_index_at_589_nm_by_polarisation": {"at 6° from a": 1.82, "nearly perpendicular to the ab plane": 1.85, "along b": 1.87}, "birefringence_at_long_wavelengths": 0.052, "birefringence_at_589_nm": 0.053, "abbe_number": 43, "onset_of_direct_absorption_at_1_per_μm_eV": 4.98, "onset_above_band_gap_eV": 0.22, "onset_of_direct_absorption_at_10_per_μm_eV": 6.1, "direct_absorption_at_589_nm_per_μm": 0, "efficiency_of_an_ideal_solar_cell_0.5_μm_thick_by_direct_absorption_percent": 0.0}, "structure": {"cell": {"a": 6.655, "b": 8.227, "c": 4.714, "beta": 103.89}, "sites": [["Li", "2a", 0, 0, 0], ["Cr", "2a", 0, 0.6269, 0], ["As", "4c", 0.2151, 0.2843, 0.4077], ["O", "2b", 0, 0.1974, 0.5], ["O", "4c", 0.1079, 0.806, 0.2727], ["O", "4c", 0.1645, 0.4677, 0.2654], ["O", "4c", 0.2491, 0.6411, 0.8302]], "relaxed_in": "r²SCAN+U (U = 1 eV on Cr)", "starting_structure": "a calculated one from the Open Quantum Materials Database"}, "ground_state": {"method": "r²SCAN+U", "program": "dft", "energy_above_hull_meV_per_atom": 0, "magnetic_order": "antiferromagnetic"}, "notes_on_the_results": {"notes": ["Every transition is moved up by 1.54 eV, which makes the least direct gap 4.80 eV, as in HSE06. The band gap in HSE06 is 4.76 eV, and without phonons nothing is absorbed between the two.", "The transition across r²SCAN+U's least direct gap is forbidden or nearly so: its Kane energy 2|p|²/m is under 0.01 eV. The first transition at that point whose mean Kane energy is 1 eV or more lies 3.01 eV higher.", "Some polarisation reaches 1 per μm at 4.86 eV, and at 5.06 eV all of them do, a spread of 0.20 eV. The first polarisation lies along b and the last at 5° from a, 90° apart.", "Up to 12 eV, the mean ε₂, smoothed by 0.1 eV, has peaks of 0.32 at 5.3 eV, 2.1 at 6.5 eV, 3.4 at 8.4 eV and 3.6 at 11.4 eV."]}, "run_times": {"this_property": ["HSE06 single point with band energies (22 atoms, 30 k-points, bands at 5 k-points, spin-polarised): 41 s on 16 vCPUs (AMD EPYC).", "r²SCAN+U single point with independent-particle optics (22 atoms, 160 k-points, 80-point k-mesh for the optics, 157 bands, k·p interpolation between the k-points, spin-polarised): 84 s on 16 vCPUs (Intel Xeon).", "r²SCAN+U single point with independent-particle optics (22 atoms, 160 k-points, 1 k-point for the optics, 43 empty bands, spin-polarised): 1.7 min on 16 vCPUs (Intel Xeon).", "Together these used 60 vCPU-minutes."]}}